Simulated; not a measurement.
{"formula": "VOs", "space_group": "Pm-3m", "property": "magnetic moments under pressure", "method": {"name": "r²SCAN, from cells of slightly less and more volume with the shape and atoms relaxed, at 0 K", "program": "dft", "known_error": "In our tests of r²SCAN on three strongly magnetic metals, the net moment's fall with pressure was within 12% of the measured one in two of them, but three times too small in YFe₂, and in 29 crystals whose d ln m/d ln V was 1 or more, another meta-GGA found no magnetic order in half, and typically differed by a factor of two in the rest."}, "notes": ["The values leave out spin–orbit coupling.", "The remaining notes are on the crystal's structure and ground state.", "r²SCAN can give a metal moments that are too large, or that the real one lacks, and can choose the wrong order."], "structure": {"cell": {"a": 3.009}, "sites": [["V", "1a", 0, 0, 0], ["Os", "1b", 0.5, 0.5, 0.5]], "relaxed_in": "r²SCAN", "starting_structure": "a calculated one from the Materials Project"}, "values": {"log_moment_slope_with_log_volume": 2.95, "hydrostatic_bulk_modulus_GPa": 293}, "ground_state": {"method": "r²SCAN", "program": "dft", "energy_above_hull_meV_per_atom": 13, "magnetic_order": "ferromagnetic"}, "notes_on_the_results": {"notes": ["With 2% less and more volume (steps of 0.02 in ln V), and the shape and atoms relaxed, in the same magnetic order, the pressure changes by +6.14 and −5.58 GPa, which is a bulk modulus of 293 GPa.", "The integral of the spin density's size, which is 0.54 μB per atom, changes by −5.61% when squeezed and by +6.20% when stretched, so d ln m/d ln V is 2.95. The net moment changes by −0.025 and +0.028 μB per formula unit."]}, "run_times": {"this_property": ["r²SCAN relaxation in a fixed cell, 3 runs (2 atoms, 8,788 k-points, spin-polarised, 1 step): 11 to 12 s each on 4 vCPUs (AMD EPYC), summing to 34 s."]}}